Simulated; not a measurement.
{"formula": "Co3Al2Si3O12", "space_group": "Ia-3d", "property": "relaxed structure and ground state", "method": {"name": "r²SCAN+D3", "program": "dft", "in_general": "The crystal is relaxed with density functional theory in a plane-wave PAW code, using r²SCAN+D3, with spin. That is r²SCAN, a meta-GGA functional, with the D3(BJ) correction for dispersion forces. DFT starts from a learned potential's guess (PET-MAD or PET-OMat) where that lies near the starting structure, and from the starting structure too where the guess goes far. A few collinear magnetic orders are tried wherever a moment survives, and the relaxation keeps the starting symmetry unless such an order lowers it. All this is at 0 K, for perfectly ordered crystals, without zero-point energy, spin–orbit coupling or a Hubbard U. D3 adds an attraction between pairs of atoms, whose strength goes by their elements and their numbers of neighbours. It is used with Becke–Johnson damping and without its three-body term. D4 has one, but its pair terms differ too, since they depend on charges and have other fitted numbers. In the binding between layers, chains or molecules, that difference outweighed the triples in about half of 38 crystals that we compared. For some elements the pairs' strength can change abruptly with the number of neighbours, which put steps of up to 75 meV per atom in the energies of their measured crystals as we scaled the cells. Such steps turned up with Cr, Mn, Fe, Co, Ni, Ge, Mo, Tc, Ru, Pd, In, Sn, W, Re, Tl and Pb, though seldom with some of them."}, "notes": ["The dispersion term of r²SCAN+D3 can change abruptly with an atom's number of neighbours. As we scaled measured crystals' cells, this put steps of up to 15 meV per atom in the energies of some with Co. We didn't check this crystal or its elements' references for such a step. One could make its cell and energy wrong."], "caution": "Some of these results are doubtful; see the notes after them.", "values": {"volume_Å3_per_atom": 9.26, "density_g_per_cm3": 4.55, "formation_energy_eV_per_atom": -2.549, "band_gap_eV": 2.31, "least_direct_gap_eV": 2.31, "magnetic_order": "antiferromagnetic", "net_spin_moment_μB_per_formula_unit": 0.0, "largest_atomic_spin_moment_μB": 2.63}, "structure": {"cell": {"a": 11.401}, "sites": [["Co", "24c", 0.125, 0, 0.25], ["Al", "16a", 0, 0, 0], ["Si", "24d", 0.375, 0, 0.25], ["O", "96h", 0.0338, 0.0523, 0.6528]], "relaxed_in": "r²SCAN+D3", "starting_structure": "a measured one from the Crystallography Open Database", "before_relaxation": {"space_group": "Ia-3d", "cell": {"a": 11.46}, "sites": [["Co", "24c", 0.125, 0, 0.25], ["Al", "16a", 0, 0, 0], ["Si", "24d", 0.375, 0, 0.25], ["O", "96h", 0.0336, 0.0512, 0.6529]]}}, "measured": ["Measured at an unlisted temperature: a = 11.460 Å (Ross et al., American Mineralogist 81, 61, 1996; COD 9001715). The relaxed volume is 1.5% smaller. In the measured cell, the relaxed fractional coordinates put every atom within 0.02 Å of its measured place."], "notes_on_the_results": {"notes": ["Relaxed Co₃Al₂Si₃O₁₂: space group Ia-3d, 80 atoms in the primitive cell, 9.26 Å³ per atom, 4.55 g/cm³", "Neighbours: Co has 8 O (4 at 2.20 and 4 at 2.31 Å). Al has 6 O at 1.88 Å [AlO₆ octahedron]. Si has 4 O at 1.63 Å [SiO₄ tetrahedron, angles 101 to 114°]. O has 1 Si at 1.63 Å, 1 Al at 1.88 Å (Si–O–Al 130°) and 2 Co at 2.20 and 2.31 Å. The shortest Co–Si distance is 2.85 Å, Co–Al 3.19 Å, Al–Si 3.19 Å, Co–Co 3.49 Å and Si–Si 3.49 Å.", "Formation energy: −2.549 eV per atom, from ferromagnetic fcc Co (space group Fm-3m; r²SCAN+D3 puts this form 24 meV per atom lower than hcp Co), fcc Al (space group Fm-3m), Si (space group Fd-3m) and O₂ molecules.", "D3's coefficients for Co aren't steady in this crystal. As its lengths go from 85% to 102%, their change moves D3's energy by 8.9 meV per atom, by the program s-dftd3. In our tests of HSE06+D3, crystals in which it moved by over 8 meV per atom typically came out 2% larger in volume than in r²SCAN+rVV10, and others 3% smaller. So this cell and its energy may be false.", "Magnetism: antiferromagnetic, with no net moment. Spins are parallel out to 3.49 Å, and opposed in all of the Co–Co pairs at 5.33 Å and in all at 5.70 Å. The moments within atomic spheres, whose radii are about 0.4 of each atom's shortest bond and so grow with it, are Co ±2.63, O ±0.05 μB.", "This is the lowest state found from 22 collinear starts. On the structure relaxed from parallel spins, rougher runs with fewer k-points give the states these energies in meV per Co, by the share of Co–Co pairs that are opposed: this order (none at 3.49 Å, all at 5.33 Å and half at 6.37 Å), −2.5; parallel, 0; 1/4 at 3.49 Å, half at 5.33 Å and half at 6.37 Å, +0.1; 1/3 at 3.49 Å, 2/3 at 5.33 Å and half at 6.37 Å, +0.1. With the full k-points, and relaxed only where that promised a gain, this state lies 2.5 meV per Co below parallel spins. Relaxing this order promised next to no gain, so its structure is the one to which the parallel start relaxed. The list leaves out further states, from +0.2 up.", "Band gap (r²SCAN+D3): 2.31 eV, direct, at H."], "on_the_method": {"caveats": ["D3's coefficients for Co aren't steady in this crystal. As its lengths go from 85% to 102%, their change moves D3's energy by 8.9 meV per atom, by the program s-dftd3. In our tests of HSE06+D3, crystals in which it moved by over 8 meV per atom typically came out 2% larger in volume than in r²SCAN+rVV10, and others 3% smaller. So this cell and its energy may be false.", "D3's coefficients change steeply with this crystal's size, which may have given it a false cell, energy, modulus or magnetic order."]}}, "run_times": {"this_calculation": ["The learned potential PET-OMat, first guess at the structure, which DFT may not use (80 atoms): 12 s on 4 vCPUs (Intel Xeon).", "r²SCAN+D3 single point, 23 runs (spin-polarised): from 9 s (80 atoms, 2×2×2 k-mesh, light settings) to 3.3 min (80 atoms, 4×4×4 k-mesh) on 16 vCPUs, summing to 12 min.", "r²SCAN+D3 single point, 3 runs (80 atoms, 2×2×2 k-mesh, light settings): from 21 s to 38 s (spin-polarised) on 4 vCPUs (Intel Xeon), summing to 97 s.", "r²SCAN+D3 relaxation (80 atoms, 3×3×3 k-mesh, spin-polarised, 6 steps): 22 s on 16 vCPUs (AMD EPYC).", "r²SCAN+D3 single point with band energies, 3 runs (80 atoms, 4×4×4 k-mesh, spin-polarised): from 84 s (bands at 11 k-points) to 2.0 min (bands at 22 k-points) on 16 vCPUs (Intel Xeon), summing to 4.9 min.", "s-dftd3, D3 dispersion energies at several volumes (80 atoms): 1 s on 4 vCPUs (AMD EPYC).", "Together these used 4.6 vCPU-hours."]}}